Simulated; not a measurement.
{"formula": "Ge3N4", "space_group": "P6_3/m", "property": "Seebeck coefficient against doping and temperature", "of": {"carriers": "electrons"}, "method": {"name": "Boltzmann equation at a constant relaxation time, on r²SCAN's bands with spin–orbit coupling", "program": "The DFT code and BoltzTraP2 26.3.1", "known_error": "In our only tests with gaps over 1 eV in r²SCAN, on three oxides and TiCoSb, whose gaps reach 2.2 eV, it fell short of all 14 measured coefficients, typically by a third."}, "notes": ["BoltzTraP2 interpolated the bands from 87 k-points that symmetry leaves distinct, and misses further points near the edges by about 1 meV.", "Each mass is that of one parabolic band with as many electrons and the same conductivity or Seebeck coefficient.", "The values without an axis are for grains of all orientations side by side.", "While one sign of carrier conducts, the coefficient depends on how the relaxation time changes with energy, and not on its length. The second set of values has scattering in proportion to the density of states, which in doped crystals missed measurements by more, nearly always falling short, and sometimes had the wrong sign.", "The highest power factor is sought among the dopings of 10¹⁷ to 10²¹ per cm³ that give the coefficient the carriers' own sign, and leave the Fermi level within 0.5 eV of the gap.", "Doping only moves the Fermi level in the static crystal's bands, which is crude at 10²¹ per cm³. Phonon drag and polarons are left out, and whether the crystal can be so doped or so heated isn't calculated.", "The remaining notes are on the crystal's structure and ground state.", "The gap in r²SCAN is typically 20 to 30% too narrow, by our tests."], "caution": "Some of these results are doubtful; see the notes after them.", "structure": {"cell": {"a": 8.043, "c": 3.08}, "sites": [["Ge", "6h", 0.1713, 0.4063, 0.25], ["N", "2c", "1/3", "2/3", 0.25], ["N", "6h", 0.3306, 0.3028, 0.25]], "relaxed_in": "r²SCAN", "starting_structure": "a calculated one from the Materials Project"}, "values": {"net_doping_per_cm3": [1e+18, 1e+19, 1e+20, 1e+21], "seebeck_coefficient_microvolt_per_K": {"300 K": [-320, -141, -38, null], "600 K": [-411, -220, -74, null], "900 K": [-465, -271, -107, null]}, "seebeck_coefficient_with_scattering_by_density_of_states_microvolt_per_K": {"300 K": [-271, -103, -19, null], "600 K": [-359, -172, -41, null], "900 K": [-411, -218, -63, null]}, "seebeck_coefficient_by_axis_microvolt_per_K": {"a": {"300 K": [-320, -141, -38, null], "600 K": [-410, -219, -74, null], "900 K": [-464, -270, -105, null]}, "c": {"300 K": [-321, -142, -39, null], "600 K": [-412, -221, -76, null], "900 K": [-467, -273, -109, null]}}, "conductivity_over_relaxation_time_1e18_per_ohm_m_s": {"300 K": [0.11, 1.0, 9.1, null], "600 K": [0.1, 1.0, 8.9, null], "900 K": [0.097, 0.96, 8.7, null]}, "conductivity_over_relaxation_time_by_axis_1e18_per_ohm_m_s": {"a": {"300 K": [0.1, 0.98, 8.4, null], "600 K": [0.095, 0.94, 8.3, null], "900 K": [0.09, 0.89, 8.0, null]}, "c": {"300 K": [0.12, 1.2, 10, null], "600 K": [0.11, 1.1, 10, null], "900 K": [0.11, 1.1, 9.9, null]}}, "fermi_level_above_the_conduction_band_bottom_eV": {"300 K": [-0.03, 0.05, 0.28, null], "600 K": [-0.12, 0.02, 0.27, null], "900 K": [-0.23, -0.04, 0.25, null]}, "conductivity_mass_in_electron_masses": {"300 K": [0.27, 0.27, 0.31, null], "600 K": [0.28, 0.28, 0.32, null], "900 K": [0.29, 0.29, 0.33, null]}, "seebeck_mass_in_electron_masses": {"300 K": [0.26, 0.26, 0.27, null], "600 K": [0.26, 0.26, 0.28, null], "900 K": [0.27, 0.27, 0.28, null]}, "highest_power_factor_over_relaxation_time_1e10_W_per_m_K2_s": {"300 K": 2.1, "600 K": 5.7, "900 K": 10}, "doping_at_that_power_factor_per_cm3": {"300 K": 1e+19, "600 K": 3e+19, "900 K": 6e+19}, "seebeck_coefficient_at_that_power_factor_microvolt_per_K": {"300 K": -134, "600 K": -134, "900 K": -137}, "gap_of_these_bands_eV": 2.67}, "ground_state": {"method": "r²SCAN", "program": "dft", "energy_above_hull_meV_per_atom": 0, "magnetic_order": "none"}, "notes_on_the_results": {"notes": ["The bands have a gap of 2.67 eV, against a gap of 2.67 eV without spin–orbit coupling.", "Within 0.3 eV of their bottom, the conduction bands have minima at Γ (one valley).", "A null Seebeck coefficient at one doping is where the Fermi level would lie over 0.5 eV beyond the gap, which wasn't calculated."]}, "run_times": {"this_property": ["r²SCAN+SOC single point with band energies, 3 runs (14 atoms, 72 k-points): from 36 s (bands at 35 k-points) to 82 s (bands at 61 k-points) on 16 vCPUs, summing to 2.6 min.", "BoltzTraP2, band interpolation and Boltzmann transport (14 atoms, 8 bands, 87 irreducible k-points): 6 s on 4 vCPUs (AMD EPYC).", "BoltzTraP2, band interpolation and search for valleys (14 atoms, 8 bands, 87 irreducible k-points): 2 s on 4 vCPUs (AMD EPYC).", "Together these used 42 vCPU-minutes."]}}